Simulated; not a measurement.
{"formula": "MnNi4Ge", "space_group": "C2/m", "property": "magnetic moments under pressure", "method": {"name": "r²SCAN, from cells of slightly less and more volume with the shape and atoms relaxed, at 0 K", "program": "dft", "known_error": "In our tests of r²SCAN on three strongly magnetic metals, the net moment's fall with pressure was within 12% of the measured one in two of them, but three times too small in YFe₂, and in 29 crystals whose d ln m/d ln V was 1 or more, another meta-GGA found no magnetic order in half, and typically differed by a factor of two in the rest."}, "notes": ["The remaining notes are on the crystal's structure and ground state.", "r²SCAN can give a metal moments that are too large, or that the real one lacks, and can choose the wrong order."], "values": {"log_moment_slope_with_log_volume": 0.93, "hydrostatic_bulk_modulus_GPa": 186}, "structure": {"cell": {"a": 7.982, "b": 3.475, "c": 5.169, "beta": 108.12}, "sites": [["Mn", "2a", 0, 0, 0], ["Ni", "4i", 0.3336, 0, 0.1661], ["Ni", "4i", 0.3342, 0, 0.6655], ["Ge", "2c", 0, 0, 0.5]], "relaxed_in": "r²SCAN", "starting_structure": "a calculated one from the Alexandria database"}, "ground_state": {"method": "r²SCAN", "program": "dft", "energy_above_hull_meV_per_atom": 62, "magnetic_order": "antiferromagnetic"}, "notes_on_the_results": {"notes": ["With 2% less and more volume (steps of 0.02 in ln V), and the shape and atoms relaxed, in the same magnetic order, the pressure changes by +3.91 and −3.54 GPa, which is a bulk modulus of 186 GPa. Each 1% of volume changes a by 0.36%, b by 0.27% and c by 0.38%, and the angles too.", "The integral of the spin density's size, which is 0.88 μB per atom, changes by −1.85% when squeezed and by +1.85% when stretched, so d ln m/d ln V is 0.93."]}, "run_times": {"this_property": ["r²SCAN relaxation in a fixed cell, 9 runs (12 atoms, 640 k-points, spin-polarised): from 26 s (4 steps) to 54 s (3 steps) on 16 vCPUs, summing to 5.7 min."]}}